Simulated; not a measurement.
{"formula": "K4U3NbO12", "space_group": "Im-3m", "property": "magnetic ground state among collinear orders", "method": {"name": "r²SCAN+U (U = 1 eV on uranium)", "program": "dft", "known_error": "On oxides and halides of Ce and uranium we have tested it on only two measured magnets, which are too few to give its error."}, "notes": ["The moments are spins alone, and a site's is that within a sphere whose radius is about 0.4 of its atom's shortest bond.", "The values with spin–orbit coupling rest on a further run, with no atom moved and the spins started along c. All the others leave it out. A small change in an actinide's spin doesn't show that the coupling matters little.", "The moments on uranium are the spins alone, without the orbital moment, which opposes the spin and is usually as large or larger. The real moments on uranium, and their order, may be quite different, or they may vanish.", "In our tests on UO₂, CeO₂ and CeF₃, the gap in r²SCAN+U was about 1 to 3 eV too narrow (against the measured gaps in Chen and Kaltsoyannis, J. Phys. Chem. C 126, 11426, 2022; Lukens et al., Chemical Science, 2023; and Itoh et al., Journal of Luminescence, 2009).", "With spin–orbit coupling a gap in r²SCAN+U is usually too narrow, so it needn't be nearer the real one than the gap without."], "caution": "Some of these results are doubtful; see the notes after them.", "values": {"magnetic_order": "antiferromagnetic", "kind_of_order_is_decided_in_this_method": true, "net_moment_μB_per_formula_unit": 0.0, "site_moments_μB": {"U": [0.91, -0.91]}, "with_spin_orbit": {"sizes_of_spin_moments_μB": {"U": 0.84}}, "without_it_on_the_same_k_points": {"sizes_of_spin_moments_μB": {"U": 0.91}}, "list_of_orders": [{"order": "the ground state's order (spins opposed in all of the U–U pairs at 4.23 Å)", "energy_meV_per_magnetic_atom": -11.3}, {"order": "spins opposed in 2/3 of the U–U pairs at 4.23 Å", "energy_meV_per_magnetic_atom": -7.7}, {"order": "spins opposed in 1/3 of the U–U pairs at 4.23 Å", "energy_meV_per_magnetic_atom": -3.7}, {"order": "parallel spins", "energy_meV_per_magnetic_atom": 0}]}, "structure": {"cell": {"a": 8.464}, "sites": [["K", "8c", 0.25, 0.25, 0.25], ["U", "6b", 0, 0.5, 0.5], ["Nb", "2a", 0, 0, 0], ["O", "12d", 0.25, 0, 0.5], ["O", "12e", 0.2391, 0, 0]], "relaxed_in": "r²SCAN+U (U = 1 eV on uranium)", "starting_structure": "a calculated one from the Alexandria database"}, "ground_state": {"method": "r²SCAN+U", "program": "dft", "energy_above_hull_meV_per_atom": 22}, "notes_on_the_results": {"notes": ["By their coarse meshes of k-points, the list's energies can be several meV off.", "Spins are opposed in all of the U–U pairs at 4.23 Å and in none at 5.99 Å. The spins form alternating (111) layers, 2.4 Å apart. The pairs that O bridges at over 140° are U–O–U at 4.23 Å (180°), all opposed.", "This is the lowest state found from five collinear starts. The list's distances and energies, per U, are from rougher runs with fewer k-points, on the structure relaxed from parallel spins. With the full k-points, and relaxed only where that promised a gain, this state lies 11.5 meV per U below parallel spins. Relaxing this order promised next to no gain, so its structure is the one to which the parallel start relaxed. The list leaves out the state without moments, which lies at +872.", "The electrons with a U may settle in several states, and this is the lowest that a search found in this cell.", "The ground state's band edges weren't searched for again with spin–orbit coupling, so its gap with that may be too wide."]}}